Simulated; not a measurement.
{"formula": "CaBiGaB2O7", "space_group": "Cmm2", "property": "lattice thermal conductivity", "of": {"temperature_K": 300}, "method": {"name": "the phonons' Boltzmann equation with three-phonon, four-phonon and isotope scattering, and wave-like tunnelling between branches, on forces from r²SCAN", "program": "The DFT code, phono3py 4.13 and FourPhonon 1.3, with our own scripts for the force constants", "known_error": "Our test against measurement left out runs that failed such a check."}, "notes": ["The crystal is taken as perfectly ordered, and any mixing of its elements on one kind of site, as in a solid solution, would usually lower the conductivity, and greatly if their masses differ widely.", "Wavevectors q are in the reciprocal axes of the conventional cell.", "The vibrations are calculated without spin–orbit coupling, which can shift them with such heavy atoms.", "The remaining notes are on the crystal's structure and ground state.", "With spin–orbit coupling a gap in r²SCAN is usually too narrow, so it needn't be nearer the real one than the gap without."], "caution": "Some of these results are doubtful; see the notes after them.", "values": {"conductivity_W_per_m_K": null}, "structure": {"cell": {"a": 10.483, "b": 10.482, "c": 4.794}, "sites": [["Ca", "4e", 0, 0.1622, 0], ["Bi", "4d", 0.3326, 0, 0.0084], ["Ga", "4c", 0.25, 0.25, 0.5054], ["B", "4d", 0.1311, 0, 0.4488], ["B", "4e", 0, 0.3646, 0.5611], ["O", "2a", 0, 0, 0.3476], ["O", "2b", 0, 0.5, 0.6568], ["O", "4d", 0.1448, 0, 0.7445], ["O", "4e", 0, 0.3501, 0.2695], ["O", "8f", 0.1146, 0.3068, 0.7131], ["O", "8f", 0.1923, 0.1141, 0.2986]], "relaxed_in": "r²SCAN", "starting_structure": "a calculated one from the Materials Project"}, "ground_state": {"method": "r²SCAN", "program": "dft", "energy_above_hull_meV_per_atom": 2, "magnetic_order": "none"}, "notes_on_the_results": {"notes": ["The conductivity isn't settled, since the mesh of phonons is too coarse for it.", "The solution itself came to 2.02 W/(m K), as a mean over directions. That and the figures below may be far off, and count as no values. The force constants were fitted to the forces in 70 randomly displaced supercells, with Born charges found by perturbation theory with r²SCAN.", "By direction, the solution came to 1.82 W/(m K) along a, 1.99 along b and 2.25 along c.", "The heat capacity is 2.51 MJ/(m³ K). In displacements as large as classical thermal motion's, the cubic forces are 13% of the harmonic ones. The strongest bonds set that figure, which says little of a loosely held atom. Over all the modes, most of which carry little heat, the phonons' widths are on average 2.9% of their frequencies. Four-phonon collisions make 16% of the scattering of those that carry the heat.", "Half of the heat is carried by phonons below 66 cm⁻¹, and nine tenths below 254, in a spectrum that reaches 1213. Half is carried by free paths of over 21 nm, in modes that hold 0.36% of the heat capacity. Half is carried by phonons that are faster than 2.7 km/s, and half by those that live longer than 6.6 ps. These medians follow whichever modes still carry the heat, so more scattering can raise them.", "By frequency, in steps of 50 cm⁻¹ from zero, the shares of the heat are 41, 34, 4, 5, 5, 3, 2 and 1%, with 4% above 400. By branch, counted from the lowest at each wavevector, the first 6 carry 12, 27, 14, 4, 18 and 1%, and the other 66 together 23%.", "These are the 8 modes with the largest shares of the heat on this mesh of 162 wavevectors, each with its number of equivalent wavevectors, its frequency, speed and lifetime, and their joint share: branch 3 at q = (0, 0, 1/9), ×2, 49 cm⁻¹, 6.0 km/s, 16 ps, 9.3%; branch 2 at q = (0, 1/3, 1/9), ×4, 46 cm⁻¹, 3.0 km/s, 23 ps, 8.6%; branch 5 at q = (0, 1/3, 0), ×2, 66 cm⁻¹, 4.8 km/s, 12 ps, 7.0%; branch 5 at q = (1/3, 0, 0), ×2, 71 cm⁻¹, 5.2 km/s, 6.8 ps, 5.3%; branch 2 at q = (0, 1/3, 0), ×2, 36 cm⁻¹, 3.2 km/s, 16 ps, 4.4%; branch 5 at q = (0, 1/3, 1/9), ×4, 76 cm⁻¹, 3.8 km/s, 4.8 ps, 3.0%; branch 2 at q = (1/3, 0, 1/9), ×4, 45 cm⁻¹, 2.7 km/s, 9.4 ps, 2.9%; branch 2 at q = (0, 0, 1/9), ×2, 27 cm⁻¹, 3.4 km/s, 15 ps, 2.8%. The modes nearest Γ also stand for the longer waves that the mesh misses, so their shares, and those of the lowest frequencies, depend on the mesh. The four-phonon rates are sampled at random, so the lifetime and share of a mode that is scattered mostly that way can be far off.", "It would be 17% higher without four-phonon scattering, the same with one isotope of each element, and the same by relaxation times, which treat every collision as resisting the flow. Tunnelling between modes gives 26% of it, or 0.52 W/(m K), which is left out of the shares of the heat above. Our own correction for the longest sound waves, which phono3py's mesh samples poorly, gives 16% of the conductivity. In grains of 100 nm, whose walls scatter every phonon, it is 1.67 W/(m K), or 83% as much. That includes 0.52 W/(m K) of tunnelling, which was calculated again with the walls' scattering added to the modes' widths. Of the heat in those grains, tunnelling aside, half is carried below 71 cm⁻¹ and nine tenths below 300, and the lowest three branches carry 47%. With tunnelling, the conductivity within such a grain is 1.60 W/(m K) along a, 1.60 along b and 1.79 along c. Tunnelling isn't calculated again for the mean values without four-phonon scattering and with one isotope of each element, but is held at 0.52 W/(m K).", "By the fitted force constants, the lowest optical mode at Γ is 52 cm⁻¹, moving the atoms mostly along c, with 85% of its kinetic energy on Bi and 12% on O; and the lowest mode of the waves that double the cell, at q = (0, 0, 1/2), is 30 cm⁻¹, with 83% of its kinetic energy on Bi and 12% on O. Under 40 cm⁻¹ the fit can be off by tens of cm⁻¹, and can hide a weak instability. A mode can be low because its atoms are heavy, so these shares needn't show which atom is held most loosely.", "A separate calculation of its harmonic spectrum, by frozen waves, found no imaginary mode at its own wavevectors.", "The remaining notes are on the crystal's structure and ground state.", "Without spin–orbit coupling, a wide gap in r²SCAN of an oxide of Bi is typically within about 10% of the measured edge of absorption."]}, "run_times": {"this_property": ["Drawing of randomly displaced supercells: 3 s on 4 vCPUs (AMD EPYC).", "r²SCAN single point, 72 runs: from 8 s (96 atoms, 4 k-points) to 29 s (120 atoms, 2×2×2 k-mesh) on 16 vCPUs (AMD EPYC), summing to 18 min.", "r²SCAN single point, 2 runs (72 atoms, 4 k-points): 19 s each on 4 vCPUs (AMD EPYC).", "r²SCAN DFPT permittivity and Born charges with their ground state (24 atoms, 45 k-points, further k-points of its own for the field's response): 19 s on 16 vCPUs (AMD EPYC).", "phono3py and FourPhonon, phonon Boltzmann transport with three-phonon scattering and randomly sampled four-phonon processes, after a fit of force constants to given forces (24 atoms, 162 three-phonon q-points): 4.5 min on 16 vCPUs (AMD EPYC).", "Together these used 6.2 vCPU-hours."]}}